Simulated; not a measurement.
{"formula": "Mn4Se3S2", "space_group": "C2/m", "property": "electric field gradients and quadrupole couplings", "method": {"name": "r²SCAN", "program": "dft", "known_error": "In our tests on 74 crystals, none a known magnet or with a U, 83 quadrupole couplings lay typically 10% from the measured ones, but small ones can be far off, and in four salts with nearly degenerate d orbitals Fe's Mössbauer splittings were mostly 1.6 to 3 times too large."}, "notes": ["The gradients are for atoms at rest. Vzz is the tensor's principal value of largest size. A coupling is the size of eQVzz/h, for the isotope's tabulated quadrupole moment Q (Stone, IAEA, INDC(NDS)-0833, 2021). A site's number counts its element's sites in the structure's order.", "The gradients are those of the magnetic state, whose order, uneven filling of the orbitals or slight distortion can give a site a gradient or an asymmetry that the structure's symmetry forbids. Where it makes a site's atoms differ, the largest is given. An NQR line leaves out the hyperfine field of that order, which would split it.", "The remaining notes are on the crystal's structure and ground state.", "Without a U, r²SCAN can turn an insulating sulfide or selenide with moments into a metal, as r²SCAN did GaV₄S₈ in our tests, though most such metals had no gap in HSE06 either.", "r²SCAN can give a metal moments that are too large, or that the real one lacks, and can choose the wrong order.", "r²SCAN's large moments on Mn made several metals' volumes over 5% too large in our tests."], "caution": "Some of these results are doubtful; see the notes after them.", "values": {"sites": {"Mn1": {"Vzz_1e21_V_per_m2": 1.58, "asymmetry": 0.99, "isotope": "55Mn", "quadrupole_coupling_size_MHz": 12.6, "highest_NQR_line_MHz": 3.34}, "Mn2": {"Vzz_1e21_V_per_m2": -2.68, "asymmetry": 0.1, "Vzz_axis": "along its bonds to S and Se", "isotope": "55Mn", "quadrupole_coupling_size_MHz": 21.4, "highest_NQR_line_MHz": 6.4}, "Se1": {"Vzz_1e21_V_per_m2": 3.16, "asymmetry": 0.64}, "Se2": {"Vzz_1e21_V_per_m2": -7.13, "asymmetry": 0.12}, "S": {"Vzz_1e21_V_per_m2": 3.98, "asymmetry": 0.82, "isotope": "33S", "quadrupole_coupling_size_MHz": 6.68, "highest_NQR_line_MHz": 3.7}}}, "structure": {"cell": {"a": 12.383, "b": 3.712, "c": 9.163, "beta": 122.37}, "sites": [["Mn", "4i", 0.2061, 0, 0.324], ["Mn", "4i", 0.4021, 0, 0.1107], ["Se", "2a", 0, 0, 0], ["Se", "4i", 0.1994, 0, 0.7986], ["S", "4i", 0.3923, 0, 0.6144]], "relaxed_in": "r²SCAN", "starting_structure": "a calculated one from the Alexandria database"}, "ground_state": {"method": "r²SCAN", "program": "dft", "energy_above_hull_meV_per_atom": 54, "magnetic_order": "antiferromagnetic"}, "notes_on_the_results": {"notes": ["By Löwdin's projections, Mn1's d orbitals hold 5.35 electrons, and dxy + dx²−y² − (dxz + dyz)/2 − dz² is +0.03, with z along the axis of Vzz; Mn2's d orbitals hold 5.35 electrons, and dxy + dx²−y² − (dxz + dyz)/2 − dz² is −0.01, with z along the axis of Vzz. These counts move charge from anions to cations, so they compare only between sites with like neighbours, and to about 0.03 electron. A positive imbalance makes Vzz more positive, but uneven p orbitals, which aren't counted, often outweigh it.", "At Se1, Se2 and S, a coarser mesh of k-points may change the gradient by up to a quarter, or by 0.04 × 10²¹ V/m² where it is small.", "Where the asymmetry is near 1, Vzz's sign and axis say little."]}, "run_times": {"this_property": ["r²SCAN single point with electric field gradients, 2 runs (18 atoms, spin-polarised): 59 s (270 k-points) and 80 s (528 k-points) on 16 vCPUs (AMD EPYC).", "r²SCAN single point (18 atoms, 270 k-points, spin-polarised): 45 s on 16 vCPUs (AMD EPYC).", "Together these used 49 vCPU-minutes."]}}